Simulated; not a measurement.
{"formula": "Zn2Fe2OTe3", "space_group": "P-4m2", "property": "phonon spectrum", "method": {"name": "harmonic phonons by finite displacements in r²SCAN", "program": "Our DFT code for the forces and phonopy 4.13 for the interpolation, with our own scripts for the force constants and sums", "known_error": "In our tests of r²SCAN, 11 of 136 crystals with a measured structure had an imaginary mode, and in 7 crystals whose lowest mode was at 20i to 73i cm⁻¹, VASP's lay within 9 cm⁻¹ of it."}, "notes": ["The force constants are from frozen waves at 6 distinct wavevectors, on a superlattice that is at least 7 Å across. One further wave was calculated apart, and the interpolation doesn't use it.", "Its magnetic state has less symmetry than its space group, as has any distortion that comes with it, which can split modes, and where it makes two kinds of one named point, the softer is listed.", "The LO–TO splitting is from Born charges and ε∞ found by perturbation theory in our DFT code with PBEsol+U, on the crystal as relaxed in PBEsol+U, with a U of 3.5 eV on Fe, so the longitudinal modes and the highest frequency are less sure than the rest.", "The optical frequencies at Γ are without the shift of the longitudinal modes.", "A negative frequency is an imaginary one.", "Wavevectors q are in the reciprocal axes of the conventional cell.", "The values leave out spin–orbit coupling.", "The remaining notes are on the crystal's structure and ground state.", "r²SCAN can choose the wrong magnetic order, or give one to a crystal that really has none."], "caution": "Some of these results are doubtful; see the notes after them.", "structure": {"cell": {"a": 3.979, "c": 11.568}, "sites": [["Zn", "2g", 0, 0.5, 0.064], ["Fe", "2g", 0, 0.5, 0.6454], ["O", "1a", 0, 0, 0], ["Te", "1d", 0, 0, 0.5], ["Te", "2f", 0.5, 0.5, 0.21]], "relaxed_in": "r²SCAN", "starting_structure": "a calculated one, made by putting other elements into a structure from the Materials Project or the Crystallography Open Database and relaxing it with the learned potential PET-OMat"}, "values": {"has_imaginary_modes": null, "highest_frequency_cm-1": 348, "optical_frequencies_at_gamma_cm-1": [32, 32, 43, 43, 73, 73, 90, 112, 170, 176, 186, 186, 193, 195, 198, 201, 235, 235, 260, 260, 324], "highest_longitudinal_frequency_at_gamma_cm-1": 340, "frequencies_at_zone_boundary_cm-1": {"M": [22, 47, 50, 69, 71, 72, 76, 77, 135, 136, 171, 174, 174, 177, 192, 196, 199, 202, 206, 226, 228, 274, 276, 296], "Z": [23, 24, 26, 27, 41, 41, 50, 58, 72, 73, 124, 170, 181, 186, 186, 195, 196, 196, 200, 235, 243, 260, 260, 348], "A": [29, 45, 54, 65, 72, 72, 76, 78, 134, 135, 174, 174, 174, 182, 187, 196, 198, 199, 207, 227, 228, 274, 276, 297], "X": [32, 37, 40, 45, 50, 60, 63, 72, 121, 122, 145, 155, 183, 186, 189, 194, 197, 198, 200, 229, 231, 256, 300, 314], "R": [33, 37, 50, 51, 52, 55, 63, 63, 121, 121, 144, 154, 183, 188, 189, 192, 197, 198, 200, 229, 231, 256, 301, 315]}, "dispersion_cm-1": {"(ζ, 0, 0)": {"ζ = 0": [0, 0, 0, 32, 36, 43, 44, 73, 76, 90, 111, 170, 176, 186, 186, 193, 195, 200, 208, 235, 235, 260, 296, 324], "ζ = 1/8*": [-8, 20, 33, 39, 42, 48, 52, 72, 74, 94, 117, 168, 174, 186, 188, 194, 197, 200, 207, 232, 235, 259, 302, 319], "ζ = 1/4*": [23, 32, 38, 40, 47, 55, 69, 71, 82, 112, 127, 162, 175, 185, 191, 196, 198, 199, 204, 228, 234, 258, 309, 311], "ζ = 3/8*": [31, 38, 42, 46, 47, 51, 66, 75, 105, 127, 137, 157, 183, 184, 189, 196, 198, 199, 200, 228, 232, 257, 303, 313], "ζ = 1/2": [32, 37, 40, 45, 50, 60, 63, 72, 121, 122, 145, 155, 183, 186, 189, 194, 197, 198, 200, 229, 231, 256, 300, 314]}, "(ζ, ζ, 0)": {"ζ = 0": [0, 0, 0, 32, 36, 43, 44, 73, 76, 90, 111, 170, 176, 186, 186, 193, 196, 198, 209, 235, 235, 259, 297, 324], "ζ = 1/8*": [-19, 29, 39, 40, 51, 52, 56, 65, 78, 103, 118, 167, 171, 186, 190, 197, 198, 199, 206, 230, 234, 260, 304, 315], "ζ = 1/4": [31, 46, 49, 53, 61, 65, 67, 81, 99, 119, 134, 162, 172, 185, 190, 200, 201, 202, 203, 221, 225, 267, 297, 304], "ζ = 3/8*": [-13, 35, 54, 60, 68, 72, 80, 84, 127, 128, 166, 169, 175, 178, 188, 195, 197, 201, 206, 228, 229, 273, 286, 297], "ζ = 1/2": [22, 47, 50, 69, 71, 72, 76, 77, 135, 136, 171, 174, 174, 177, 192, 196, 199, 202, 206, 226, 228, 274, 276, 296]}, "(0, 0, ζ)": {"ζ = 0": [0, 0, 0, 32, 32, 43, 43, 73, 73, 90, 112, 176, 176, 186, 186, 193, 195, 198, 201, 235, 246, 259, 260, 340], "ζ = 1/8*": [7, 7, 14, 32, 32, 42, 43, 73, 73, 86, 115, 174, 178, 186, 186, 193, 195, 198, 201, 235, 246, 260, 260, 342], "ζ = 1/4*": [14, 14, 27, 31, 31, 42, 42, 73, 73, 77, 119, 172, 179, 186, 186, 193, 195, 197, 200, 235, 245, 260, 260, 344], "ζ = 3/8*": [20, 20, 29, 29, 40, 41, 41, 67, 72, 73, 123, 171, 180, 186, 186, 194, 196, 196, 200, 235, 243, 260, 260, 347], "ζ = 1/2": [23, 24, 26, 27, 41, 41, 50, 58, 72, 73, 124, 170, 181, 186, 186, 195, 196, 196, 200, 235, 243, 260, 260, 348]}}, "density_of_states": {"bin_width_cm-1": 20, "percent_of_modes": [1, 7, 11, 10, 4, 3, 6, 3, 7, 20, 6, 8, 1, 3, 3, 5, 0, 0], "percent_imaginary": 1.7}, "mean_frequency_cm-1": null, "zero_point_energy_meV_per_atom": null, "vibrational_entropy_J_per_K_mol_atoms": null, "isochoric_heat_capacity_J_per_K_mol_atoms": null}, "ground_state": {"method": "r²SCAN", "program": "our DFT code", "energy_above_hull_meV_per_atom": 330, "magnetic_order": "antiferromagnetic"}, "notes_on_the_results": {"notes": ["It isn't settled whether any mode is imaginary. Although no mode is imaginary at the wavevectors that were calculated, the interpolation makes 1.7% of the modes between them imaginary, down to 35i cm⁻¹. Calculated directly at q = (1/4, 1/4, 0), where it gave 35i, the lowest mode is 33 cm⁻¹. At its other dips, calculated directly, the lowest mode is 31 cm⁻¹ at q = (1/4, 1/4, 0). The interpolation dips at q = (1/8, 0, 0) too, where there is no direct result.", "The zone's boundary is listed only where a wave doubles the cell. The softest mode there has 47% of its kinetic energy on Te, 36% on Fe and 17% on Zn.", "The sums over the modes don't count as values, since they need every mode to be real, which is in doubt. With every imaginary mode, which is 1.7% of all, taken as a real one of the same size, the sums over the zone give a mean frequency of 151 cm⁻¹, a zero-point energy of 28.0 meV per atom, and at 298 K an entropy of 39.3 and a heat capacity of 23.6 J/(K·mol of atoms). The lowest gap in the spectrum runs from 209 to 226 cm⁻¹.", "The forces are those of its calculated antiferromagnetic order at 0 K.", "The dispersion's lines are in the reciprocal axes of the conventional cell, and run from Γ up to the wave that doubles the primitive cell. A point with * is interpolated, which is least sure for the lowest branches, and can make a real mode imaginary. At ζ = 0 the longitudinal modes have their shift for that direction. On a superlattice under 10 Å across, a low mode with * can be off by half or more, as one was in our test of HfVGe. The moments make some equivalent directions unlike. Each line is only one of those, and its indices don't say which. Here the interpolation may well make the lowest modes too soft.", "The remaining notes are on the crystal's structure and ground state.", "Without a U, the gap in r²SCAN of a compound with moments on an open d shell can be several times too narrow."]}, "run_times": {"this_property": ["Our DFT code, r²SCAN single point, 78 runs (spin-polarised): from 44 s (16 atoms, 144 k-points) to 6.9 min (32 atoms, 72 k-points) on 16 vCPUs, summing to 3.4 h.", "Our DFT code, PBEsol+U single point, 6 runs (16 atoms, spin-polarised): from 11 s (18 k-points, light settings) to 52 s (128 k-points) on 4 vCPUs, summing to 2.9 min.", "Our DFT code, PBEsol+U search for the lowest filling of the orbitals, 2 runs (16 atoms, 8 k-points, spin-polarised, light settings): 14 to 58 s each on 4 vCPUs.", "Our DFT code, PBEsol+U relaxation (16 atoms, 48 k-points, spin-polarised, 6 steps): 16 s on 16 vCPUs (AMD EPYC).", "Our DFT code, PBEsol+U single point with band energies, 2 runs (16 atoms, 100 k-points, spin-polarised): 24 s (bands at 30 k-points) and 43 s (bands at 95 k-points) on 16 vCPUs (AMD EPYC).", "Our DFT code, PBEsol+U single point with band energies, 2 runs (16 atoms, 100 k-points, spin-polarised): 45 s (bands at 5 k-points) and 55 s (bands at 7 k-points) on 4 vCPUs (Intel Xeon).", "Our DFT code, PBEsol+U DFPT permittivity and Born charges with their ground state (16 atoms, 64 k-points, 240-point k-mesh for the field's response in a reduced basis, spin-polarised): 10 min on 32 vCPUs (AMD EPYC).", "phonopy, phonon spectrum and thermal properties from given force constants (8 atoms): 2 s on 4 vCPUs (AMD EPYC).", "phonopy, phonon density of states from given force constants (8 atoms): 2 s on 4 vCPUs (AMD EPYC).", "phonopy, phonon dispersion from given force constants (8 atoms): 2 s on 4 vCPUs (AMD EPYC).", "Together these used 61 vCPU-hours."]}}